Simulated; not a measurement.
{"formula": "Ag3TaTe4", "space_group": "P-43m", "property": "surface energy and band edges", "of": {"face": "(1 0 0)", "termination": "half a plane of Ag, with 2 Te at 1.62 Å beneath it as cut"}, "method": {"name": "r²SCAN+rVV10 on a slab, with HSE06 for the band edges that are marked so", "program": "dft", "known_error": "In our tests on ten faces, ionisation energies were on average 0.4 eV off in HSE06 and 0.8 in r²SCAN, and up to 1.1 and 1.7 too low (MgO), and seven faces' affinities 0.3 and 0.4 eV off on average, and up to 0.9 and 1.2; the surface energy is untested."}, "notes": ["The band edges are the crystal's own, and leave out the face's states in the gap.", "The cut leaves half of one plane on each side, and a face that ends in a whole plane can have very different values.", "The cut breaks 5.0 Ag–Te (2.73 Å) bonds per nm², besides 2.5 Ag–Ta (3.18 Å) contacts, for the two new faces together.", "The slab is bare and stoichiometric. A learned potential (PET-OMat) chose its cut and starting positions, from which r²SCAN+rVV10 relaxed it, with its middle held. A reconstruction may have been missed.", "The remaining notes are on the crystal's structure and ground state.", "r²SCAN+rVV10 puts Cu's and Ag's filled d levels too high, so such a compound's gap is typically 0.6 to 1.1 eV too narrow, and can close.", "With spin–orbit coupling a gap in r²SCAN+rVV10 is usually too narrow, so it needn't be nearer the real one than the gap without."], "caution": "Some of these results are doubtful; see the notes after them.", "values": {"surface_energy_J_per_m2": 0.4, "ionisation_energy_eV": 4.47, "electron_affinity_eV": 3.05, "ionisation_energy_hse06_eV": 4.66, "electron_affinity_hse06_eV": 2.76, "gap_at_face_eV": 1.27, "empty_surface_states_below_conduction_bottom_eV": 0.15, "tensile_surface_stress_averaged_over_directions_N_per_m": 0.1, "outer_atoms_move_out_from_slab_middle_A": {"Ag": -0.29}}, "structure": {"cell": {"a": 6.353}, "sites": [["Ag", "3c", 0, 0.5, 0.5], ["Ta", "1b", 0.5, 0.5, 0.5], ["Te", "4e", 0.2548, 0.2548, 0.2548]], "relaxed_in": "r²SCAN+rVV10", "starting_structure": "a calculated one from the Alexandria database", "slab": {"atoms": 48, "thickness_A": 19.1, "surface_cell": {"a": 8.98, "b": 8.98, "gamma": 90.0}}}, "ground_state": {"method": "r²SCAN+rVV10", "program": "dft", "energy_above_hull_meV_per_atom": 0, "magnetic_order": "none"}, "notes_on_the_results": {"notes": ["The values leave out spin–orbit coupling, which takes the crystal's gap from 1.43 to 1.31 eV, and can move both band edges.", "Another cut of this face, which the learned potential puts about as low or lower, wasn't calculated to the end or failed a check."]}, "run_times": {"this_property": ["The learned potential PET-OMat, first guess at the structure, which DFT may not use (8 atoms): 8 s on 4 vCPUs (Intel Xeon).", "The learned potential PET-OMat, screening and relaxations of candidate slabs, 3 runs (at most 128 atoms): from 35 s (1 face) to 3.7 min (8 faces) on 16 vCPUs, summing to 5.2 min.", "r²SCAN+rVV10 single point, 10 runs (cell with vacuum): from 18 s (32 atoms, 9 k-points) to 62 s (24 atoms, 81 k-points) on 16 vCPUs (AMD EPYC), summing to 6.4 min.", "r²SCAN+rVV10 single point, 9 runs: from 8 s (8 atoms, 4×4×4 k-mesh) to 1.9 min (8 atoms, 882 k-points) on 4 vCPUs (AMD EPYC), summing to 5.1 min.", "r²SCAN+rVV10 relaxation in a fixed cell, 7 runs (cell with vacuum): from 20 s (24 atoms, 4 k-points, 6 steps) to 50 s (40 atoms, 25 k-points, 4 steps) on 16 vCPUs (AMD EPYC), summing to 4.0 min.", "r²SCAN+rVV10 single point with band energies, 3 runs (cell with vacuum): from 60 s (48 atoms, 9 k-points, bands at 10 k-points) to 99 s (40 atoms, 12 k-points, bands at 20 k-points) on 16 vCPUs (AMD EPYC), summing to 3.7 min.", "r²SCAN+rVV10 single point with band energies, 2 runs (8 atoms, bands at 1 k-point): 8 s (54 k-points) and 8 s (32 k-points) on 4 vCPUs (AMD EPYC).", "HSE06 single point with band energies (8 atoms, 54 k-points, bands at 2 k-points): 20 s on 16 vCPUs (AMD EPYC).", "HSE06 single point, 3 runs (cell with vacuum): from 56 s (24 atoms, 4 k-points) to 2.0 min (24 atoms, 9 k-points) on 16 vCPUs (AMD EPYC), summing to 4.1 min.", "Together these used 6.7 vCPU-hours.", "These runs were for 4 cuts of its faces together."]}}